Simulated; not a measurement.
{"material": "amorphous SiO₂/largely crystalline HfO₂ with an oxide layer of 75% Nb and 25% Ge", "family": "dipole layers between amorphous silica and largely crystalline hafnia", "design": {"dopant": "Ge", "codopant": "Nb", "share": 75}, "added_cations_1e14_per_cm2": {"Ge": 1.81, "Nb": 5.44}, "method": "Learned potentials made this structure. NEP89 quenched the two films, and PET-MAD relaxed them, and then, with every mass set to 25 u, melted the middle of the stack at 5000 K, held it at 3200 K for 4.5 ps, cooled it to 1400 K in 9 ps and then to 100 K, and relaxed it. r²SCAN at 500 eV (PAW, Γ point, dipole correction) then relaxed it for up to 12 steps, towards 0.12 eV/Å. Atoms tagged 0 stayed where the potentials put them, and those tagged 2 moved as one body. The undoped stacks' and crystalline oxides' values were calculated beforehand in the DFT code, with the same PAW files. A threshold shift is the vacuum step of a blank, which is the same stack with a layer of HfO₂, less this stack's.", "check_against_measurements": "This method missed its check: for six elements, differences between mean shifts were 0.32 V off, where 0.25 was allowed and predicting no change gives 0.44. That supports a large change's direction, and not its size. The other quantities are unchecked. No measured shift was compared for Ge. No measured shift was compared for Nb.", "limits": "There is no silicon channel, gate metal or fixed charge, and the layer was put at the interface by hand. The potentials have no explicit long-range electrostatics. PET-MAD's energies favour large dipoles more than r²SCAN's do, so it probably exaggerates differences between layers. The slab's free faces can set its gap. The melt's height is fixed by an assumed volume for each oxide, which the added thickness mostly repeats.", "note": "This is one small glass. Its step scatters from glass to glass by 0.6 to 1.2 V, depending on the layer, so only the mean of many is a prediction. A state's shares are as the DFT code divides it among the atoms, and another division would give other shares.", "zero_of_the_shifts": "The blank only adds HfO₂ to HfO₂, which should shift nothing, yet its vacuum step lies 0.26 ± 0.05 V from that of the stack with no layer, for an unknown cause. So the zero of these shifts is unsure by about that much, and those from the blank were mostly more negative than the measured ones. This layer's mean shift is negative from the blank and positive from the stack with no layer, so the calculation doesn't show which way it moves a threshold.", "threshold_shift_of_all_cells_V": {"mean": -0.16, "standard_error": 0.061, "cells": 126, "mean_from_the_stack_with_no_layer": 0.1}, "r2SCAN": {"vacuum_step_hafnia_less_silica_eV": -1.295, "slab_gap_eV": 3.355, "highest_filled_state_shares": {"Si": 0.03, "O": 0.96, "Hf": 0.0, "Nb": 0.01, "Ge": 0.0}, "lowest_empty_state_shares": {"Si": 0.01, "O": 0.32, "Hf": 0.02, "Nb": 0.65, "Ge": 0.01}, "threshold_shift_V": 0.674, "largest_force_left_eV_per_angstrom": 0.094, "dopants": {"Ge": {"effective_coordination_number": 4.44, "oxygen_bond_angstrom": 1.79, "share_of_its_oxygens_on_Si": 0.22, "share_of_its_oxygens_on_Hf": 0.56}, "Nb": {"effective_coordination_number": 4.83, "oxygen_bond_angstrom": 1.927, "share_of_its_oxygens_on_Si": 0.32, "share_of_its_oxygens_on_Hf": 0.4}}, "Si_O_Si_bridges": 43, "oxygens_on_one_Si": 10, "O_O_bonds": 0}, "structure_from_the_learned_potentials": {"cell_angstrom": [10.5, 10.5, 30.0], "elements": "Si O O Si Si O O O O Si O O O Si O Si O Si O O O O Si O Si Si Si Si O O Si O O O Si Si Si Si O O O O Si O O O Si O O O O O O O O Si O O O O O O O O O Si O Si O Si O Si O O O Hf O O Hf O Hf Hf Hf O O Hf Hf O Hf O O O Hf O Hf O O O O O Hf Hf O O Hf O Hf O O O O O O Hf Hf O O Hf O O O O O Hf O Hf O O O Hf O Hf O O O Hf Hf O O Hf O O O O O O O O O O O Nb O Ge O O Nb Nb O O O Nb O O O Nb Nb O O O Ge", "tags": "011110101110101011011100011100110011010010000101001111111101111000100001212211212121211222211211112122212211112111122122121122222212211212112121111111111111111111111111111", "positions_angstrom": [[6.169, 8.598, 8.644], [8.635, 1.118, 13.008], [9.573, 3.187, 9.785], [8.918, 0.147, 11.724], [7.887, 5.053, 13.218], [3.147, 6.063, 6.885], [2.38, 5.568, 11.768], [7.966, 6.501, 6.141], [5.556, 8.289, 10.101], [8.554, 7.88, 12.328], [6.51, 4.308, 12.857], [3.481, 0.656, 8.304], [7.685, 6.6, 12.791], [1.668, 5.991, 7.575], [5.751, 8.151, 12.952], [1.436, 3.488, 6.276], [3.552, 8.376, 11.814], [8.225, 0.696, 14.551], [7.749, 8.847, 8.835], [1.651, 5.924, 14.392], [5.01, 1.32, 10.294], [1.065, 7.715, 11.234], [9.06, 3.06, 6.621], [9.16, 4.525, 7.266], [2.323, 1.757, 8.492], [10.057, 3.887, 11.154], [5.124, 4.875, 12.315], [1.441, 6.286, 10.628], [2.502, 4.258, 5.262], [5.231, 5.897, 5.485], [9.061, 8.071, 9.348], [9.041, 4.324, 12.336], [0.892, 1.212, 9.014], [1.892, 6.64, 9.055], [4.984, 7.761, 11.511], [1.679, 2.239, 12.769], [6.396, 6.218, 6.629], [0.774, 9.212, 10.689], [6.425, 4.864, 7.566], [9.197, 1.808, 7.655], [8.01, 5.006, 14.827], [5.918, 7.503, 7.484], [6.14, 3.351, 6.989], [2.119, 2.193, 6.94], [5.834, 2.175, 8.058], [2.956, 2.874, 9.491], [3.899, 4.96, 5.912], [2.116, 10.087, 10.763], [10.445, 3.09, 5.681], [4.702, 3.563, 6.24], [4.783, 0.188, 12.781], [3.346, 9.336, 14.258], [0.242, 5.223, 10.584], [0.492, 2.709, 11.797], [5.196, 6.182, 11.391], [3.952, 2.471, 10.714], [4.62, 3.762, 11.286], [8.943, 0.813, 10.223], [7.493, 2.953, 6.106], [2.066, 3.546, 13.617], [8.968, 7.453, 10.834], [10.389, 9.031, 9.315], [0.299, 0.909, 18.998], [9.209, 6.753, 8.472], [0.376, 6.528, 6.654], [5.028, 0.92, 8.723], [7.903, 9.376, 12.025], [9.854, 1.72, 9.137], [5.696, 10.062, 8.223], [9.309, 6.097, 7.024], [1.32, 4.409, 7.635], [2.519, 5.082, 13.325], [7.422, 10.182, 22.92], [8.219, 7.594, 15.899], [2.168, 2.446, 24.685], [5.672, 3.818, 23.21], [7.378, 4.312, 19.925], [2.351, 8.77, 20.795], [3.924, 6.401, 24.313], [9.115, 1.05, 20.96], [2.172, 3.816, 23.212], [6.955, 2.33, 17.15], [9.171, 9.068, 23.213], [7.824, 1.269, 18.802], [5.675, 5.256, 24.736], [7.45, 2.347, 20.593], [0.557, 7.437, 20.531], [7.42, 7.656, 22.728], [0.424, 6.403, 24.313], [0.419, 7.655, 22.728], [9.172, 7.697, 24.686], [0.353, 8.902, 19.109], [5.817, 10.102, 19.453], [5.674, 0.006, 24.735], [2.113, 4.723, 19.215], [8.074, 6.469, 18.543], [0.522, 8.022, 16.054], [9.203, 8.824, 21.07], [2.169, 7.696, 24.688], [2.024, 0.979, 20.857], [2.171, 9.067, 23.214], [7.424, 6.402, 24.312], [3.917, 7.655, 22.729], [9.271, 6.295, 20.815], [0.422, 1.153, 24.31], [0.422, 10.18, 22.922], [0.384, 2.249, 20.612], [5.852, 1.077, 20.821], [5.294, 3.616, 21.11], [0.375, 3.592, 19.1], [0.418, 2.404, 22.726], [3.152, 2.841, 18.855], [2.618, 0.479, 17.297], [9.276, 4.892, 19.273], [9.213, 10.198, 19.502], [9.172, 0.006, 24.736], [3.915, 2.404, 22.727], [7.615, 7.419, 20.479], [0.424, 4.932, 22.923], [2.173, 0.005, 24.737], [2.189, 3.536, 21.064], [5.669, 2.447, 24.681], [2.312, 6.246, 20.692], [4.041, 7.325, 20.618], [2.175, 5.254, 24.738], [3.922, 1.153, 24.311], [9.169, 2.447, 24.682], [3.922, 4.931, 22.922], [5.67, 7.697, 24.684], [9.172, 3.818, 23.21], [7.523, 9.031, 19.146], [7.423, 1.154, 24.309], [3.921, 10.18, 22.923], [9.276, 3.561, 21.059], [2.941, 7.153, 16.76], [5.671, 9.068, 23.212], [3.813, 2.056, 20.695], [7.418, 2.407, 22.726], [5.877, 6.28, 20.598], [1.935, 10.254, 19.19], [9.173, 5.256, 24.736], [9.953, 5.595, 16.559], [7.423, 4.933, 22.92], [4.174, 5.557, 19.012], [9.678, 7.966, 13.499], [3.92, 0.418, 19.416], [9.313, 10.176, 15.211], [3.01, 1.822, 11.861], [5.274, 8.528, 15.998], [1.623, 0.799, 13.476], [2.044, 4.82, 17.171], [7.947, 5.822, 16.575], [5.678, 3.028, 18.711], [5.634, 4.642, 19.664], [4.592, 8.314, 18.826], [8.079, 4.02, 17.487], [4.034, 1.658, 17.557], [5.264, 9.388, 14.22], [8.047, 1.928, 15.548], [6.784, 10.423, 14.573], [0.53, 6.115, 18.978], [4.674, 7.269, 17.2], [5.637, 8.788, 21.087], [5.004, 2.508, 16.233], [4.121, 5.143, 13.57], [3.02, 10.181, 12.529], [1.187, 6.161, 16.217], [5.972, 5.937, 16.812], [5.663, 0.545, 17.61], [10.366, 9.945, 11.817], [9.592, 8.458, 15.184]]}, "structure_after_r2SCAN": {"cell_angstrom": [10.5, 10.5, 30.0], "elements": "Si O O Si Si O O O O Si O O O Si O Si O Si O O O O Si O Si Si Si Si O O Si O O O Si Si Si Si O O O O Si O O O Si O O O O O O O O Si O O O O O O O O O Si O Si O Si O Si O O O Hf O O Hf O Hf Hf Hf O O Hf Hf O Hf O O O Hf O Hf O O O O O Hf Hf O O Hf O Hf O O O O O O Hf Hf O O Hf O O O O O Hf O Hf O O O Hf O Hf O O O Hf Hf O O Hf O O O O O O O O O O O Nb O Ge O O Nb Nb O O O Nb O O O Nb Nb O O O Ge", "tags": "011110101110101011011100011100110011010010000101001111111101111000100001212211212121211222211211112122212211112111122122121122222212211212112121111111111111111111111111111", "positions_angstrom": [[6.169, 8.598, 8.644], [8.803, 1.295, 12.837], [9.592, 3.186, 9.795], [9.031, 0.204, 11.662], [8.039, 5.127, 13.22], [3.147, 6.063, 6.885], [2.422, 5.604, 11.776], [7.966, 6.501, 6.141], [5.533, 8.314, 10.103], [8.726, 7.94, 12.316], [6.639, 4.397, 12.904], [3.481, 0.656, 8.304], [7.856, 6.681, 12.814], [1.668, 5.991, 7.575], [5.919, 8.294, 12.915], [1.436, 3.488, 6.276], [3.621, 8.435, 11.953], [8.477, 0.919, 14.402], [7.749, 8.847, 8.835], [1.967, 6.144, 14.425], [5.004, 1.345, 10.276], [1.177, 7.785, 11.189], [9.06, 3.06, 6.621], [9.16, 4.525, 7.266], [2.323, 1.757, 8.492], [10.132, 3.91, 11.13], [5.246, 4.872, 12.283], [1.482, 6.32, 10.632], [2.502, 4.258, 5.262], [5.231, 5.897, 5.485], [9.11, 8.111, 9.305], [9.145, 4.356, 12.324], [0.892, 1.212, 9.014], [1.892, 6.64, 9.055], [5.053, 7.838, 11.57], [1.752, 2.345, 12.778], [6.396, 6.218, 6.629], [0.897, 9.272, 10.615], [6.425, 4.864, 7.566], [9.197, 1.808, 7.655], [8.313, 5.12, 14.812], [5.918, 7.503, 7.484], [6.14, 3.351, 6.989], [2.119, 2.193, 6.94], [5.834, 2.175, 8.058], [2.961, 2.882, 9.496], [3.899, 4.96, 5.912], [2.259, 10.147, 10.744], [10.445, 3.09, 5.681], [4.702, 3.563, 6.24], [4.947, 0.267, 12.564], [3.653, 9.642, 14.314], [0.278, 5.266, 10.562], [0.624, 2.754, 11.712], [5.268, 6.26, 11.493], [4.027, 2.563, 10.687], [4.847, 3.837, 11.115], [8.931, 0.782, 10.143], [7.493, 2.953, 6.106], [1.955, 3.67, 13.671], [9.049, 7.538, 10.803], [10.467, 9.048, 9.258], [0.975, 1.344, 18.828], [9.209, 6.753, 8.472], [0.376, 6.528, 6.654], [5.028, 0.92, 8.723], [8.066, 9.446, 12.113], [9.854, 1.72, 9.137], [5.696, 10.062, 8.223], [9.309, 6.097, 7.024], [1.32, 4.409, 7.635], [2.594, 5.134, 13.338], [8.115, 10.632, 22.73], [8.629, 7.808, 15.748], [2.861, 2.897, 24.496], [6.365, 4.268, 23.021], [8.052, 4.721, 19.793], [3.034, 9.214, 20.619], [4.617, 6.852, 24.124], [9.802, 1.489, 20.782], [2.865, 4.267, 23.023], [7.542, 2.683, 16.989], [9.864, 9.518, 23.023], [8.419, 1.605, 18.655], [6.367, 5.706, 24.547], [8.143, 2.759, 20.426], [1.23, 7.878, 20.329], [8.113, 8.106, 22.539], [1.117, 6.853, 24.124], [1.112, 8.105, 22.539], [9.864, 8.148, 24.497], [1.04, 9.338, 18.922], [6.522, 10.561, 19.26], [6.366, 0.456, 24.546], [2.779, 5.138, 19.039], [8.563, 6.829, 18.392], [0.932, 8.345, 15.849], [9.893, 9.261, 20.883], [2.862, 8.146, 24.499], [2.716, 1.423, 20.677], [2.864, 9.517, 23.025], [8.116, 6.853, 24.123], [4.609, 8.105, 22.54], [9.961, 6.744, 20.559], [1.115, 1.604, 24.121], [1.115, 10.631, 22.733], [1.074, 2.688, 20.432], [6.534, 1.508, 20.663], [5.94, 4.074, 20.942], [1.039, 4.043, 18.929], [1.111, 2.855, 22.537], [3.774, 3.256, 18.685], [3.268, 0.879, 17.116], [9.927, 5.32, 19.036], [9.895, 10.625, 19.328], [9.865, 0.456, 24.547], [4.608, 2.855, 22.538], [8.266, 7.856, 20.297], [1.116, 5.382, 22.734], [2.865, 0.455, 24.547], [2.869, 3.986, 20.881], [6.362, 2.898, 24.492], [2.959, 6.692, 20.505], [4.706, 7.758, 20.464], [2.868, 5.705, 24.548], [4.615, 1.604, 24.122], [9.862, 2.898, 24.493], [4.615, 5.381, 22.733], [6.362, 8.148, 24.495], [9.865, 4.269, 23.021], [8.211, 9.44, 18.965], [8.116, 1.604, 24.12], [4.614, 10.631, 22.733], [9.964, 4.002, 20.866], [3.361, 7.568, 16.829], [6.364, 9.519, 23.022], [4.514, 2.496, 20.506], [8.11, 2.857, 22.536], [6.539, 6.704, 20.435], [2.617, 10.691, 19.026], [9.866, 5.706, 24.547], [10.41, 5.886, 16.606], [8.116, 5.384, 22.731], [4.825, 5.981, 18.87], [9.967, 8.013, 13.364], [4.609, 0.853, 19.238], [9.543, 10.335, 14.971], [3.162, 2.028, 11.954], [5.742, 8.719, 15.829], [1.716, 0.878, 13.433], [2.674, 5.14, 16.997], [8.346, 6.096, 16.482], [6.295, 3.405, 18.591], [6.317, 5.066, 19.498], [5.243, 8.729, 18.654], [8.658, 4.323, 17.402], [4.657, 2.077, 17.385], [5.54, 9.651, 14.108], [8.55, 2.173, 15.382], [6.95, 10.845, 14.477], [1.226, 6.587, 18.698], [5.138, 7.57, 17.128], [6.333, 9.222, 20.886], [5.609, 2.95, 16.078], [4.192, 4.964, 13.506], [3.166, 10.298, 12.516], [1.63, 6.498, 16.271], [6.423, 6.191, 16.731], [6.29, 0.939, 17.399], [10.497, 10.052, 11.711], [9.978, 8.659, 14.991]]}, "run_times": ["melt and quench of 2 cells with the learned potential PET-MAD, 64 runs (171 atoms): 3,231 to 6,951 s each on 4 vCPUs (AMD EPYC).", "r²SCAN relaxation, 127 runs (171 atoms): 97 to 907 s each on 16 vCPUs (AMD EPYC, Intel Xeon).", "HSE06 single point, 4 runs (171 atoms): 388 to 1,281 s each on 16 vCPUs (AMD EPYC, Intel Xeon)."]}